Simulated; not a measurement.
{"formula": "Sc3AgGa3", "space_group": "C2/m", "property": "plasma frequency and Fermi velocity", "method": {"name": "r²SCAN", "program": "The DFT code and BoltzTraP2 26.3.1", "known_error": "In our tests on 28 metals, its plasma frequencies missed the measured ones by 13% in the median and were mostly too high, most of all in the magnets Fe and FeSn, at 1.7 and 2.6 times the measured."}, "notes": ["BoltzTraP2 interpolated the bands from 1662 irreducible k-points. The sums over the Fermi surface are at 300 K, without spin–orbit coupling. The plasma frequency is Drude's, unscreened. All electrons are taken to have one mean free path λ, which isn't calculated. Correlations that make electrons heavier are left out.", "These are the figures of the magnetic order that is given, and can change much with that order."], "caution": "The crystal's structure or ground state is in some doubt; see the notes after the results.", "values": {"plasma_frequency_eV": 2.59, "rms_fermi_velocity_1e5_m_per_s": 2.7, "resistivity_times_mean_free_path_1e-16_ohm_m2": 22.4, "lowest_plasma_frequency_eV": 2.09, "highest_plasma_frequency_eV": 2.95, "resistivity_times_mean_free_path_along_best_axis_1e-16_ohm_m2": 19.0, "resistivity_times_mean_free_path_along_worst_axis_1e-16_ohm_m2": 30.6, "spin_polarisation_of_current_percent": 7}, "structure": {"cell": {"a": 10.271, "b": 4.203, "c": 13.344, "beta": 109.17}, "sites": [["Sc", "4i", 0.0274, 0, 0.378], ["Sc", "4i", 0.1037, 0, 0.924], ["Sc", "4i", 0.2282, 0, 0.2205], ["Ag", "4i", 0.2625, 0, 0.6054], ["Ga", "4i", 0.3774, 0, 0.4469], ["Ga", "4i", 0.3863, 0, 0.9257], ["Ga", "4i", 0.486, 0, 0.7727]], "relaxed_in": "r²SCAN", "starting_structure": "a calculated one from the Alexandria database"}, "ground_state": {"method": "r²SCAN", "program": "dft", "energy_above_hull_meV_per_atom": 28, "magnetic_order": "ferromagnetic", "kind_of_order_is_decided_in_this_method": false}, "notes_on_the_results": {"notes": ["The plasma frequency is 2.95 eV along b, 2.67 at 11° from [10−1] and 2.09 at 5° from [101], with a root mean square of 2.59.", "The resistivity times λ is 19.0 × 10⁻¹⁶ Ω m² along b, 20.4 at 9° from [10−1] and 30.6 at 7° from [101], with a harmonic mean of 22.4.", "The mean plasma frequency is 1.90 eV for the majority spin and 1.77 eV for the minority spin, which add in squares. In these sums the two spins have 0.43 and 0.26 states per eV and atom, with root-mean-square velocities of 2.50 and 2.99 × 10⁵ m/s. With one relaxation time, the current's spin polarisation is 7%, in favour of the majority spin.", "The remaining notes are on the crystal's structure and ground state.", "The magnetic order is undecided, since the lowest states are too close to rank with confidence. DFT often gives a metal weak moments that the real one lacks, so this one's may not be real."]}, "run_times": {"this_property": ["r²SCAN single point with band energies, 9 runs (14 atoms, 400 k-points, spin-polarised): from 78 s (bands at 216 k-points) to 2.1 min (bands at 320 k-points) on 16 vCPUs (AMD EPYC), summing to 15 min.", "BoltzTraP2, band interpolation and Boltzmann transport, 4 runs (14 atoms, 18 bands): from 4 s (82 irreducible k-points) to 18 s (1,662 irreducible k-points) on 4 vCPUs (AMD EPYC), summing to 33 s.", "Together these used 4.1 vCPU-hours."]}}